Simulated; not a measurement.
{"formula": "C5H10ClN3", "space_group": "P2_12_12_1", "property": "Bader charges", "method": {"name": "r²SCAN+rVV10, with Bader's analysis of the density", "program": "our DFT code", "known_error": "In our tests on over 100 crystals, our DFT code's and VASP's mean charges of an element differed by 0.01 e in the median, and by about 0.3 e at most, in perchlorates, where our DFT code's match a calculation with all the electrons."}, "notes": ["Sites are numbered by element in the order of the structure's list, and are given only where an element's atoms differ by 0.05 e or more.", "A Bader charge is not an oxidation state: in a salt it's usually smaller, and in an alloy it also counts how the atoms share the space.", "Our own script averages the atoms' charges, and gives any maximum of the density on a bond between two like atoms of a non-metal or metalloid to those atoms.", "The remaining notes are on the crystal's structure and ground state.", "In a crystal of molecules, the gap in r²SCAN+rVV10 was typically 35 to 45% narrower than by G₀W₀ in our tests."], "values": {"mean_charges_e": {"C": 0.3, "H": 0.21, "N": -0.94, "Cl": -0.78}, "charges_of_unlike_sites_e": {"C1": 0.36, "C2": -0.03, "C3": 0.47, "C4": 0.4, "C5": 0.3, "H1": 0.49, "H2": 0.12, "H3": 0.06, "H4": 0.14, "H5": 0.51, "H6": 0.48, "H7": 0.05, "H8": 0.1, "H9": 0.07, "H10": 0.09, "N1": -0.88, "N2": -1.18, "N3": -0.78}, "mean_basin_volumes_Å3": {"C": 9.8, "H": 5.1, "N": 12.7, "Cl": 34.6}}, "structure": {"cell": {"a": 6.892, "b": 9.219, "c": 10.842}, "sites": [["C", "4a", 0.1468, 0.0421, 0.0734], ["C", "4a", 0.1506, 0.4073, 0.025], ["C", "4a", 0.1525, 0.3665, 0.9006], ["C", "4a", 0.1612, 0.5506, 0.5501], ["C", "4a", 0.189, 0.9265, 0.1687], ["H", "4a", 0.0528, 0.2912, 0.365], ["H", "4a", 0.0364, 0.3263, 0.8427], ["H", "4a", 0.0307, 0.4036, 0.0885], ["H", "4a", 0.0928, 0.5111, 0.6331], ["H", "4a", 0.1314, 0.7081, 0.2023], ["H", "4a", 0.1406, 0.7534, 0.0477], ["H", "4a", 0.1341, 0.9595, 0.2586], ["H", "4a", 0.1545, 0.0898, 0.6754], ["H", "4a", 0.205, 0.0106, -0.0162], ["H", "4a", 0.2142, 0.1432, 0.1035], ["N", "4a", 0.0593, 0.5667, 0.4447], ["N", "4a", 0.0987, 0.7857, 0.1355], ["N", "4a", 0.1708, 0.6179, 0.352], ["Cl", "4a", 0.1564, 0.7606, 0.8481]], "relaxed_in": "r²SCAN+rVV10", "starting_structure": "a measured one from the Crystallography Open Database"}, "ground_state": {"method": "r²SCAN+rVV10", "program": "our DFT code", "energy_above_hull_meV_per_atom": 181, "magnetic_order": "none"}, "run_times": {"this_property": ["Our DFT code, r²SCAN+rVV10 single point with Bader charges (76 atoms, 60 k-points): 21 s on 16 vCPUs (AMD EPYC)."]}}